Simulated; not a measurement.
{"formula": "Hf3N2", "space_group": "R3m", "property": "relaxed structure and formation energy", "method": {"name": "r²SCAN", "program": "dft", "known_error": "On compounds other than oxides and halides in our tests, it missed measured formation enthalpies by 0.06 eV per atom and volumes by 1.6% on average. Its competing phases and elements may have used any of our builds. Put on one zero, their energies agreed within 0.13 meV per atom in nine of ten, but about one magnetic run in fifty ended in another state."}, "notes": ["A learned potential took the relaxation's first steps, and DFT finished it. No distortion of lower symmetry was looked for, except any that an order of spins or orbitals brings, so the crystal may be unstable against one.", "The values with spin–orbit coupling rest on a further run, with no atom moved. All the others leave it out.", "The hull is built from a list of measured and predicted phases of these elements, in the same method. Most of those were relaxed by a learned potential and then loosely by DFT, which in a few left the potential's cell as it was.", "In our tests the cohesive energies of 22 transition metals missed by 0.4 eV per atom on average, and a compound carries its elements' errors in proportion.", "The states at the Fermi level are averaged over about 0.1 eV.", "A label such as Hf1 counts that element's sites, in the structure's order.", "The formation energy is relative to hcp Hf and N₂ molecules.", "The relaxed crystal is itself among the listed phases, one from the Materials Project."], "structure": {"cell": {"a": 3.184, "c": 23.752}, "sites": [["Hf", "3a", 0, 0, 0], ["Hf", "3a", 0, 0, 0.2222], ["Hf", "3a", 0, 0, 0.4459], ["N", "3a", 0, 0, 0.6105], ["N", "3a", 0, 0, 0.7258]], "relaxed_in": "r²SCAN", "before_relaxation": {"source": "a calculated one from the Alexandria database", "space_group": "R3m", "cell": {"a": 3.191, "c": 23.838}, "sites": [["Hf", "3a", 0, 0, 0], ["Hf", "3a", 0, 0, 0.2223], ["Hf", "3a", 0, 0, 0.4455], ["N", "3a", 0, 0, 0.6104], ["N", "3a", 0, 0, 0.7256]]}}, "values": {"formation_energy_eV_per_atom": -1.502, "energy_above_hull_meV_per_atom": 107, "cohesive_energy_eV_per_atom": 7.23, "band_gap_eV": 0.0, "states_at_fermi_level_per_eV_per_atom": 0.48, "unenhanced_sommerfeld_coefficient_mJ_per_K2_per_mol_of_atoms": 1.13, "density_g_per_cm3": 13.46, "volume_Å3_per_atom": 13.9, "magnetic_order": "none", "formation_energy_with_spin_orbit_eV_per_atom": -1.503, "band_gap_with_spin_orbit_eV": 0.0, "states_at_fermi_level_with_spin_orbit_per_eV_per_atom": 0.47, "dimensions_of_bonding": 3, "is_polar": true, "nearest_neighbours_Å": {"Hf–N": 2.23}, "neighbours": {"Hf1": "6 N (3 at 2.27 and 3 at 2.31 Å) and 12 Hf (6 at 3.18, 3 at 3.22 and 3 at 3.24 Å) [HfN₆ trigonal prism]", "Hf2": "3 N at 2.25 Å and 12 Hf (6 at 3.18, 3 at 3.19 and 3 at 3.22 Å)", "Hf3": "3 N at 2.23 Å and 12 Hf (6 at 3.18, 3 at 3.19 and 3 at 3.24 Å)", "N1": "6 Hf (3 at 2.25 and 3 at 2.27 Å)", "N2": "6 Hf (3 at 2.23 and 3 at 2.31 Å)"}, "lowest_mixture_of_other_formulas": [{"formula": "Hf2N", "space_group": "Pnnm", "share_of_atoms": 0.6, "formation_energy_eV_per_atom": -1.355, "structure_is_from": "OQMD"}, {"formula": "HfN", "space_group": "P6_3/mmc", "share_of_atoms": 0.4, "formation_energy_eV_per_atom": -1.918, "structure_is_from": "OQMD"}], "energy_above_that_mixture_meV_per_atom": 78}, "notes_on_the_results": {"notes": ["Through its 6 N, Hf1 shares edges with 12 Hf, and corners with 6 Hf (Hf–N–Hf 177 to 179°). Through their 3 N, Hf2 and Hf3 each share edges with 3 Hf, and corners with 9 Hf (Hf–N–Hf 90 to 179°).", "The crystal lies 107 meV per atom above another structure of this formula, one from the Materials Project in space group R-3m. That structure has a formation energy of −1.608 eV per atom and 13.9 Å³ per atom, and is listed with 5 atoms in its primitive cell. On its own mesh of k-points, that structure's gap is zero in r²SCAN.", "The HfN in the mixture lies 39 meV per atom below a measured form, which is in space group Fm-3m (COD 1539063).", "No lower state came from starting with parallel or opposed spins."]}, "run_times": {"relaxation_and_ground_state": ["The learned potential PET-MAD, first guess at the structure, which DFT may not use (5 atoms): 16 s on 4 vCPUs (AMD EPYC).", "r²SCAN single point, 10 runs: from 8 s (5 atoms, 578 k-points, light settings) to 27 s (10 atoms, 289 k-points, spin-polarised, light settings) on 4 vCPUs (AMD EPYC), summing to 2.6 min.", "r²SCAN single point, 2 runs (10 atoms, 392 k-points, spin-polarised, light settings): 17 to 24 s each on 16 vCPUs (AMD EPYC).", "r²SCAN relaxation (5 atoms, 675 k-points, 7 steps): 18 s on 4 vCPUs (AMD EPYC).", "r²SCAN relaxation (5 atoms, 1,600 k-points, 5 steps): 7 s on 16 vCPUs (AMD EPYC).", "r²SCAN single point with band energies (5 atoms, 722 k-points, bands at 324 k-points): 20 s on 4 vCPUs (AMD EPYC).", "r²SCAN single point with density of states (5 atoms, 432 k-points, 3,456-point k-mesh for the density of states): 16 s on 4 vCPUs (AMD EPYC).", "r²SCAN+SOC single point with density of states (5 atoms, 432 k-points, 3,456-point k-mesh for the density of states): 20 s on 16 vCPUs (AMD EPYC).", "Together these used 33 vCPU-minutes."]}}